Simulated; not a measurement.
{"formula": "CsLuZnS3", "space_group": "Cmcm", "property": "Bader charges", "method": {"name": "r²SCAN+rVV10, with Bader's analysis of the density", "program": "our DFT code", "known_error": "In our tests on over 100 crystals, our DFT code's and VASP's mean charges of an element differed by 0.01 e in the median, and by about 0.3 e at most, in perchlorates, where our DFT code's match a calculation with all the electrons."}, "notes": ["A Bader charge is not an oxidation state: in a salt it's usually smaller, and in an alloy it also counts how the atoms share the space.", "Our own script averages the atoms' charges, and gives any maximum of the density on a bond between two like atoms of a non-metal or metalloid to those atoms.", "The remaining notes are on the crystal's structure and ground state.", "The gap in r²SCAN+rVV10 is typically 20 to 30% too narrow, by our tests."], "values": {"mean_charges_e": {"Cs": 0.83, "Lu": 1.99, "Zn": 0.86, "S": -1.23}, "mean_basin_volumes_Å3": {"Cs": 35.9, "Lu": 13.6, "Zn": 12.6, "S": 30.9}}, "structure": {"cell": {"a": 3.92, "b": 15.288, "c": 10.329}, "sites": [["Cs", "4c", 0, 0.2608, 0.25], ["Lu", "4a", 0, 0, 0], ["Zn", "4c", 0, 0.5414, 0.25], ["S", "4c", 0, 0.9499, 0.25], ["S", "8f", 0, 0.3856, 0.556]], "relaxed_in": "r²SCAN+rVV10", "starting_structure": "a calculated one, made by putting other elements into a structure from the Materials Project or the Crystallography Open Database and relaxing it with the learned potential PET-OMat"}, "ground_state": {"method": "r²SCAN+rVV10", "program": "our DFT code", "energy_above_hull_meV_per_atom": 0, "magnetic_order": "none"}, "run_times": {"this_property": ["Our DFT code, r²SCAN+rVV10 single point with Bader charges (12 atoms, 120 k-points): 20 s on 4 vCPUs (AMD EPYC)."]}}